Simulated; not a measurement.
{"formula": "C11H10Cl2CuIN2S2", "space_group": "P-1", "property": "band gap", "method": {"name": "HSE06, without phonons or spin–orbit coupling, but for the values that name the coupling", "program": "dft", "known_error": "In our tests on 80 compounds of Cu or Ag, HSE06 missed the measured gap by 0.35 eV on average, and was usually too narrow."}, "notes": ["The change that spin–orbit coupling makes to the gap is from HSE06 made self-consistent with it.", "Coordinates of k are in the reciprocal axes of the conventional cell.", "The remaining notes are on the crystal's structure and ground state.", "r²SCAN binds monovalent Cu in halides too weakly against divalent Cu and the metal, by 0.3 to 0.5 eV for each Cu atom in our tests against measurement. So it makes the real CuCl, CuBr and CuI unstable, and halides with less Cu too stable."], "caution": "The crystal's structure or ground state is in some doubt; see the notes after the results.", "structure": {"cell": {"a": 8.244, "b": 10.109, "c": 10.441, "alpha": 112.62, "beta": 99.93, "gamma": 89.93}, "sites": [["N", "2i", 0.1934, 0.2211, 0.4446], ["N", "2i", 0.2495, 0.1976, 0.7404], ["H", "2i", 0.0419, 0.9686, 0.8096], ["H", "2i", 0.0539, 0.2823, 0.8367], ["H", "2i", 0.0705, 0.3953, 0.5522], ["H", "2i", 0.1423, 0.8089, 0.7236], ["H", "2i", 0.2033, 0.5656, 0.475], ["H", "2i", 0.2242, 0.4072, 0.075], ["H", "2i", 0.331, 0.0627, 0.3316], ["H", "2i", 0.3488, 0.7564, 0.1067], ["H", "2i", 0.4747, 0.2163, 0.2447], ["H", "2i", 0.4623, 0.126, 0.6642], ["Cu", "2i", 0.1101, 0.1064, 0.5448], ["C", "2i", 0.1202, 0.8868, 0.8238], ["C", "2i", 0.1598, 0.3599, 0.4827], ["C", "2i", 0.1869, 0.2761, 0.8543], ["C", "2i", 0.2336, 0.4543, 0.4399], ["C", "2i", 0.2822, 0.3453, 0.9871], ["C", "2i", 0.3056, 0.1749, 0.3609], ["C", "2i", 0.3498, 0.4044, 0.3524], ["C", "2i", 0.386, 0.2614, 0.3125], ["C", "2i", 0.4139, 0.1889, 0.758], ["C", "2i", 0.4521, 0.3345, 0.0048], ["C", "2i", 0.4805, 0.745, 0.1134], ["S", "2i", 0.4112, 0.5848, 0.8312], ["S", "2i", 0.4403, 0.5308, 0.3016], ["I", "2i", 0.1986, 0.8442, 0.4374], ["Cl", "2i", 0.0189, 0.7961, 0.9073], ["Cl", "2i", 0.3124, 0.9722, 0.9286]], "relaxed_in": "r²SCAN+rVV10", "starting_structure": "a measured one from the Crystallography Open Database"}, "values": {"band_gap_eV": 2.86, "gap_type": "direct", "valence_top_at": "Γ", "conduction_bottom_at": "Γ", "least_direct_gap_eV": 2.86, "band_gap_with_spin_orbit_eV": 2.81, "least_direct_gap_with_spin_orbit_eV": 2.81}, "ground_state": {"method": "r²SCAN+rVV10", "program": "dft", "energy_above_hull_meV_per_atom": 289, "band_gap_eV": 1.67, "band_gap_with_spin_orbit_eV": 1.66, "magnetic_order": "none"}, "notes_on_the_results": {"notes": ["The valence bands are as high at the zone-boundary point k = (0, 0, 0.5), to within 0.01 eV.", "The remaining notes are on the crystal's structure and ground state.", "The crystal's relaxation moved far from the starting structure.", "Its volume ends 6% smaller than in the measured structure from which it began. The calculation leaves out thermal and zero-point expansion."]}, "run_times": {"this_property": ["HSE06 single point with band energies, 2 runs (58 atoms): 36 s (8 k-points, bands at 3 k-points) and 53 s (12 k-points, bands at 8 k-points) on 32 vCPUs (AMD EPYC).", "HSE06+SOC single point with band energies (58 atoms, 8 k-points, bands at 3 k-points): 3.5 min on 32 vCPUs (AMD EPYC).", "Together these used 2.7 vCPU-hours."]}}